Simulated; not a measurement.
{"formula": "Rb3Tm3NpS8", "space_group": "R-3m", "property": "magnetic ground state among collinear orders", "method": {"name": "r²SCAN+rVV10", "program": "Our DFT code, and our DFT code for spin–orbit coupling", "known_error": "On compounds of Ce, Yb and the actinides in our tests, it told rightly whether a magnet has a net moment or is an antiferromagnet in 29 of 41, and gave moments to 30 of 43 that have no magnetic order."}, "notes": ["The moments are spins alone, and a site's is that within a sphere whose radius is about 0.4 of its atom's shortest bond.", "The values with spin–orbit coupling rest on a further run, with no atom moved and the spins started along c. All the others leave it out. A small change in an actinide's spin doesn't show that the coupling matters little.", "Tm is calculated as trivalent, with its 4f electrons held in the core, so their moment and levels are left out. Its PAW file is pslibrary's, regenerated with an added f projector that was set by agreement with VASP.", "Tm's empty 4f level may really lie below the conduction band, and narrow the gap.", "A partly filled 5f shell has several states in r²SCAN, and a calculation can end in one that is up to 0.1 eV per atom above the lowest, with another gap and another ranking of the magnetic orders.", "The moments on neptunium are the spins alone, without the orbital moment, which opposes the spin and is usually as large or larger. The real moments on neptunium, and their order, may be quite different, or they may vanish.", "r²SCAN puts the filled 5f levels of neptunium too high and the empty ones too low, so the real gap may be much wider than r²SCAN's.", "With spin–orbit coupling a gap in r²SCAN+rVV10 is usually too narrow, so it needn't be nearer the real one than the gap without."], "caution": "Some of these results are doubtful; see the notes after them.", "structure": {"cell": {"a": 7.916, "c": 23.115}, "sites": [["Rb", "9d", 0.5, 0, 0.5], ["Tm", "9e", 0.5, 0, 0], ["Np", "3a", 0, 0, 0], ["S", "6c", 0, 0, 0.2704], ["S", "18h", 0.1666, 0.8334, 0.0628]], "relaxed_in": "r²SCAN+rVV10", "starting_structure": "a calculated one from the Alexandria database"}, "values": {"magnetic_order_without_4f_moments": "ferromagnetic", "kind_of_order_is_decided_in_this_method": true, "net_moment_without_4f_moments_μB_per_formula_unit": 3.0, "magnetisation_without_4f_moments_T": 0.084, "site_moments_without_4f_moments_μB": {"Np": 2.93}, "with_spin_orbit": {"sizes_of_spin_moments_without_4f_moments_μB": {"Np": 2.77}, "net_spin_moment_without_4f_moments_μB_per_formula_unit": 2.87}, "without_it_on_the_same_k_points": {"sizes_of_spin_moments_without_4f_moments_μB": {"Np": 2.92}, "net_spin_moment_without_4f_moments_μB_per_formula_unit": 3.0}, "list_of_orders": [{"order": "spins opposed in none of the Np–Np pairs at 7.91 Å and all at 8.96 Å", "energy_meV_per_magnetic_atom": -283}, {"order": "spins opposed in 2/3 of the Np–Np pairs at 7.91 Å and 1/3 at 8.96 Å", "energy_meV_per_magnetic_atom": -169}, {"order": "spins opposed in 2/3 of the Np–Np pairs at 7.91 Å and 2/3 at 8.96 Å", "energy_meV_per_magnetic_atom": -169}, {"order": "parallel spins", "energy_meV_per_magnetic_atom": 0}]}, "ground_state": {"method": "r²SCAN+rVV10", "program": "Our DFT code, and our DFT code for spin–orbit coupling", "energy_above_hull_meV_per_atom": 1}, "notes_on_the_results": {"notes": ["By their coarse meshes of k-points, the list's energies can be several meV off.", "This is the lowest state found from six collinear starts. The list's distances and energies, per Np, are from rougher runs with fewer k-points, on the structure relaxed from parallel spins. With the two compared states relaxed and with the full k-points, the best other state lies 0.8 meV per Np higher. In the list, the state at 0 is a metal.", "The list's differences are far larger than the final runs', so its states probably have other fillings of the orbitals, and those differences aren't couplings of the spins.", "The earlier builds can't add it with PAW files that hold 4f electrons in the core. The runs started from the ground state's moments, but not from its filling of the f orbitals, and may have ended in another. The two runs' gaps are 1.29 eV with the coupling and 1.42 eV without it, and the gap that is given adds that change to the ground state's own. The run with the coupling was started afresh, and also from the state without it. The starts ended within 0.1 meV per atom of each other, and the first is given."]}}